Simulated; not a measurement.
{"formula": "RbCr2PaO8", "space_group": "C2/m", "property": "band gap", "method": {"name": "HSE06, without phonons or spin–orbit coupling, but for the values that name the coupling", "program": "dft", "known_error": "In our tests on 44 magnetic insulators of 3d metals, HSE06 missed the measured gap, mostly an edge of absorption, by 0.7 eV on average, and was usually too wide."}, "notes": ["The least direct gap is taken within one spin.", "HSE06's band edges were sought on its k-mesh, at points where the ground state's bands lie at or near their edges, and where its own levels pointed to a narrower gap. So a place that symmetry doesn't fix is usually taken from those bands, and is only rough.", "HSE06 can hold up moments and open a false gap in a compound that is really a metal, as many with one d electron or a mixed valence are.", "That is with the moments along c, and is only an estimate, since a magnet's band edges may be other states in the two methods.", "Coordinates of k are in the reciprocal axes of the conventional cell.", "The remaining notes are on the crystal's structure and ground state.", "Few compounds of Pa have been made, so a missing competing phase is likelier than usual.", "r²SCAN can choose the wrong magnetic order, or give one to a crystal that really has none."], "structure": {"cell": {"a": 10.06, "b": 5.696, "c": 7.834, "beta": 91.51}, "sites": [["Rb", "2a", 0, 0, 0], ["Cr", "4i", 0.332, 0, 0.2514], ["Pa", "2c", 0, 0, 0.5], ["O", "4i", 0.1808, 0, 0.3423], ["O", "4i", 0.3334, 0, 0.0482], ["O", "8j", 0.0772, 0.2581, 0.6727]], "relaxed_in": "r²SCAN", "starting_structure": "a calculated one from the Alexandria database"}, "values": {"band_gap_eV": 2.0, "gap_type": "indirect", "valence_top_at": "near k = (0, 0.56, 0)", "conduction_bottom_at": "Γ", "least_direct_gap_eV": 2.35, "least_direct_gap_at": "near k = (0, 0.47, 0)", "band_gap_with_spin_orbit_eV": 2.0, "sizes_of_the_largest_moments_within_atomic_spheres_μB": {"Cr": 0.74}}, "ground_state": {"method": "r²SCAN", "program": "dft", "energy_above_hull_meV_per_atom": 113, "band_gap_eV": 0.13, "band_gap_with_spin_orbit_eV": 0.13, "magnetic_order": "ferromagnetic"}, "notes_on_the_results": {"notes": ["Both edges belong to the majority spin.", "Spin–orbit coupling doesn't change the gap in r²SCAN on this structure, and so is taken not to change HSE06's.", "The coupling changes the ground state's gap by at most a third, and on average narrows its direct gaps by under a third of the least one, so the bands are taken not to be inverted by it.", "The remaining notes are on the crystal's structure and ground state.", "The crystal's relaxation began in space group P-3m1 with 12 atoms in the primitive cell, and didn't keep that symmetry."]}, "run_times": {"this_property": ["HSE06 single point with band energies, 3 runs (12 atoms, 36 k-points, spin-polarised): from 5.4 min (bands at 5 k-points) to 7.0 min (bands at 17 k-points) on 16 vCPUs (Intel Xeon), summing to 19 min."]}}